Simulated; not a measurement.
{"series": "On surfaces of AlF₃, NbCl₅ hands one Cl to a metal atom, and leaves with one of the surface's halogen atoms", "what_changes": "the face or the site", "about": "These values are gathered from the members' own records, and the series may have further members that aren't given here. A pair of members is compared in the methods that have both. The methods disagree on it if two put it in opposite orders, each by more than any stated margin, and it's otherwise too close to tell if one is within that margin. Signs are counted likewise. A percentage is null where the mean size is within the margin. Agreement between methods doesn't show that they're right.", "quantities": [{"quantity": "the barrier from the lowest earlier minimum on the surface to the saddle, in eV", "methods_and_checks": ["A model of a step in thermal atomic layer etching. Materials and reagents are varied systematically, so this pair needn't be a known or workable etch. A star marks what is bound to the surface. Each gas is the one written molecule, though some would condense or form dimers, as those of Al and Ga do strongly. Plane-wave PAW DFT on slabs in the DFT code, with no zero-point terms. A learned potential proposed the structures, r²SCAN+rVV10 converged them, and any other method is a single point on those. This sort missed our check against the temperatures at which chlorosilanes begin to exchange Cl for F on fluoride powders, which tests only an order. Over 14 cases, the path's highest point over the free reagent in r²SCAN+rVV10 put 16 of 22 like pairs (73%) in the measured order, where the mark was 75% and chance gives 50%. No other reagent or sort of surface was tested. Si(CH₃)₄, which doesn't react, lay above SiCl₄ on 5 of the 5 fluorides that have both values, where the mark was 5 of 6. No single step's measured barrier was found. RPBE has no dispersion term, so can put a state that dispersion binds, as it does a large adsorbed molecule, far too high. The methods' agreement is therefore also counted without it. A search with twice the effort and another seed led DFT to a highest saddle or a product over 0.1 eV lower in 8 of 28 repeated cases (by up to 1.19 eV), and to another sort of outcome in 3. On bare oxides alone, it found a lower one in 4 of 7. "], "members": [{"member": "α-AlF₃(01-12) at its fivefold site", "note": "F* + NbCl₅ → Cl* + NbFCl₄. Nb goes to a terminal F that isn't bonded to that Al atom. Once the gas had left, the ligand moved to another atom. The path rises with no saddle."}, {"member": "α-AlF₃(01-12) at its sixfold site", "note": "F* + NbCl₅ → Cl* + NbFCl₄. Nb goes to a terminal F of the same Al atom. The Nb–F bond is already made at the path's start, and its forming may have a barrier. In r²SCAN+rVV10 this path's own products lie 0.7 eV above the saddle. In r²SCAN+rVV10 another proposed path, which wasn't followed, has a saddle 0.6 eV lower. Its own record lists a doubt.", "r²SCAN+rVV10": 1.26, "HSE06-D3(BJ)": 1.24, "rev-vdW-DF2": 1.18, "RPBE": 1.07, "ωB97M-V": 1.21}, {"member": "α-AlF₃(01-12) with one added AlF₃ unit", "note": "F* + NbCl₅ → Cl* + NbFCl₄. Nb goes to a terminal F of the same Al atom. The Nb–F bond is already made at the path's start, and its forming may have a barrier. In r²SCAN+rVV10 this path's own products lie 0.3 eV above the saddle. No path was converged up to one of its minima, so a higher saddle may lie there. In r²SCAN+rVV10 another proposed path, which wasn't followed, has a saddle 0.4 eV lower. Its own record lists a doubt. It counts from the gas bound at another site.", "r²SCAN+rVV10": 1.6, "HSE06-D3(BJ)": 1.57, "rev-vdW-DF2": 1.41, "RPBE": 0.76, "ωB97M-V": 1.55}], "agreement": {"margin": 0.03, "all methods but RPBE": {"on_each_member's_sign": {"agree": 2, "disagree": 0}, "on_each_pair's_order": {"agree": 1, "disagree": 0}}, "all methods": {"on_each_member's_sign": {"agree": 2, "disagree": 0}, "on_each_pair's_order": {"agree": 0, "disagree": 1}}, "HSE06-D3(BJ) against r²SCAN+rVV10": {"on_each_member's_sign": {"agree": 2, "disagree": 0}, "on_each_pair's_order": {"agree": 1, "disagree": 0}, "mean_difference": -0.025, "mean_absolute_difference_as_percent_of_the_mean_size": 1.7, "mean_absolute_difference_in_changes_between_members_as_percent_of_their_mean_size": 2.9}, "rev-vdW-DF2 against r²SCAN+rVV10": {"on_each_member's_sign": {"agree": 2, "disagree": 0}, "on_each_pair's_order": {"agree": 1, "disagree": 0}, "mean_difference": -0.135, "mean_absolute_difference_as_percent_of_the_mean_size": 9.4, "mean_absolute_difference_in_changes_between_members_as_percent_of_their_mean_size": 32.4}, "ωB97M-V against r²SCAN+rVV10": {"on_each_member's_sign": {"agree": 2, "disagree": 0}, "on_each_pair's_order": {"agree": 1, "disagree": 0}, "mean_difference": -0.05, "mean_absolute_difference_as_percent_of_the_mean_size": 3.5, "mean_absolute_difference_in_changes_between_members_as_percent_of_their_mean_size": 0.0}, "RPBE against r²SCAN+rVV10": {"on_each_member's_sign": {"agree": 2, "disagree": 0}, "on_each_pair's_order": {"agree": 0, "disagree": 1}, "mean_difference": -0.515, "mean_absolute_difference_as_percent_of_the_mean_size": 36.0, "mean_absolute_difference_in_changes_between_members_as_percent_of_their_mean_size": 191.2}}}, {"quantity": "the largest rise on the whole way from the reactants to the products, any desorption included, in eV", "methods_and_checks": ["A model of a step in thermal atomic layer etching. Materials and reagents are varied systematically, so this pair needn't be a known or workable etch. A star marks what is bound to the surface. Each gas is the one written molecule, though some would condense or form dimers, as those of Al and Ga do strongly. Plane-wave PAW DFT on slabs in the DFT code, with no zero-point terms. A learned potential proposed the structures, r²SCAN+rVV10 converged them, and any other method is a single point on those. This sort missed our check against the temperatures at which chlorosilanes begin to exchange Cl for F on fluoride powders, which tests only an order. Over 14 cases, the path's highest point over the free reagent in r²SCAN+rVV10 put 16 of 22 like pairs (73%) in the measured order, where the mark was 75% and chance gives 50%. No other reagent or sort of surface was tested. Si(CH₃)₄, which doesn't react, lay above SiCl₄ on 5 of the 5 fluorides that have both values, where the mark was 5 of 6. No single step's measured barrier was found. RPBE has no dispersion term, so can put a state that dispersion binds, as it does a large adsorbed molecule, far too high. The methods' agreement is therefore also counted without it. A search with twice the effort and another seed led DFT to a highest saddle or a product over 0.1 eV lower in 8 of 28 repeated cases (by up to 1.19 eV), and to another sort of outcome in 3. On bare oxides alone, it found a lower one in 4 of 7. "], "members": [{"member": "α-AlF₃(01-12) at its fivefold site", "note": "F* + NbCl₅ → Cl* + NbFCl₄. Nb goes to a terminal F that isn't bonded to that Al atom. Once the gas had left, the ligand moved to another atom. The path was followed only to where the leaving halogen is still bonded to the surface, so a saddle may follow, and the rise may be larger. In r²SCAN+rVV10 it is the leaving molecule's desorption (with any later settling of the surface), after the exchange, from the most strongly bound state that a separate search found, into which no path was calculated. Along the path alone it's 1.86 eV. No saddle was found on its path. Its own record lists a doubt.", "r²SCAN+rVV10": 2.23, "HSE06-D3(BJ)": 2.07, "rev-vdW-DF2": 1.83, "RPBE": 0.57, "ωB97M-V": 2.17}, {"member": "α-AlF₃(01-12) at its sixfold site", "note": "F* + NbCl₅ → Cl* + NbFCl₄. Nb goes to a terminal F of the same Al atom. The Nb–F bond is already made at the path's start, and its forming may have a barrier. In r²SCAN+rVV10 this path's own products lie 0.7 eV above the saddle. In r²SCAN+rVV10 another proposed path, which wasn't followed, has a saddle 0.6 eV lower. In r²SCAN+rVV10 it is the leaving molecule's desorption (with any later settling of the surface), after the exchange, from the most strongly bound state that a separate search found, into which no path was calculated. Along the path alone it's 1.91 eV. Its own record lists a doubt.", "r²SCAN+rVV10": 2.19, "HSE06-D3(BJ)": 2.04, "rev-vdW-DF2": 1.79, "RPBE": 1.07, "ωB97M-V": 2.14}, {"member": "α-AlF₃(01-12) with one added AlF₃ unit", "note": "F* + NbCl₅ → Cl* + NbFCl₄. Nb goes to a terminal F of the same Al atom. The Nb–F bond is already made at the path's start, and its forming may have a barrier. In r²SCAN+rVV10 this path's own products lie 0.3 eV above the saddle. No path was converged up to one of its minima, so a higher saddle may lie there. In r²SCAN+rVV10 another proposed path, which wasn't followed, has a saddle 0.4 eV lower. In r²SCAN+rVV10 it is the leaving molecule's desorption (with any later settling of the surface), after the exchange, from the most strongly bound state that a separate search found, into which no path was calculated. Along the path alone it's 1.88 eV. Its own record lists a doubt.", "r²SCAN+rVV10": 2.01, "HSE06-D3(BJ)": 1.88, "rev-vdW-DF2": 1.6, "RPBE": 0.76, "ωB97M-V": 1.95}], "agreement": {"margin": 0.03, "all methods but RPBE": {"on_each_member's_sign": {"agree": 3, "disagree": 0}, "on_each_pair's_order": {"agree": 2, "disagree": 0, "too_close_to_tell": 1}}, "all methods": {"on_each_member's_sign": {"agree": 3, "disagree": 0}, "on_each_pair's_order": {"agree": 1, "disagree": 2}}, "HSE06-D3(BJ) against r²SCAN+rVV10": {"on_each_member's_sign": {"agree": 3, "disagree": 0}, "on_each_pair's_order": {"agree": 2, "disagree": 0, "too_close_to_tell": 1}, "mean_difference": -0.147, "mean_absolute_difference_as_percent_of_the_mean_size": 6.8, "mean_absolute_difference_in_changes_between_members_as_percent_of_their_mean_size": 13.6}, "rev-vdW-DF2 against r²SCAN+rVV10": {"on_each_member's_sign": {"agree": 3, "disagree": 0}, "on_each_pair's_order": {"agree": 3, "disagree": 0}, "mean_difference": -0.403, "mean_absolute_difference_as_percent_of_the_mean_size": 18.8, "mean_absolute_difference_in_changes_between_members_as_percent_of_their_mean_size": 4.5}, "ωB97M-V against r²SCAN+rVV10": {"on_each_member's_sign": {"agree": 3, "disagree": 0}, "on_each_pair's_order": {"agree": 2, "disagree": 0, "too_close_to_tell": 1}, "mean_difference": -0.0567, "mean_absolute_difference_as_percent_of_the_mean_size": 2.6, "mean_absolute_difference_in_changes_between_members_as_percent_of_their_mean_size": 4.5}, "RPBE against r²SCAN+rVV10": {"on_each_member's_sign": {"agree": 3, "disagree": 0}, "on_each_pair's_order": {"agree": 1, "disagree": 2}, "mean_difference": -1.34, "mean_absolute_difference_as_percent_of_the_mean_size": 62.7, "mean_absolute_difference_in_changes_between_members_as_percent_of_their_mean_size": 245.5}}}, {"quantity": "the saddle's energy from the gas, in eV", "methods_and_checks": ["A model of a step in thermal atomic layer etching. Materials and reagents are varied systematically, so this pair needn't be a known or workable etch. A star marks what is bound to the surface. Each gas is the one written molecule, though some would condense or form dimers, as those of Al and Ga do strongly. Plane-wave PAW DFT on slabs in the DFT code, with no zero-point terms. A learned potential proposed the structures, r²SCAN+rVV10 converged them, and any other method is a single point on those. This sort missed our check against the temperatures at which chlorosilanes begin to exchange Cl for F on fluoride powders, which tests only an order. Over 14 cases, the path's highest point over the free reagent in r²SCAN+rVV10 put 16 of 22 like pairs (73%) in the measured order, where the mark was 75% and chance gives 50%. No other reagent or sort of surface was tested. Si(CH₃)₄, which doesn't react, lay above SiCl₄ on 5 of the 5 fluorides that have both values, where the mark was 5 of 6. No single step's measured barrier was found. RPBE has no dispersion term, so can put a state that dispersion binds, as it does a large adsorbed molecule, far too high. The methods' agreement is therefore also counted without it. A search with twice the effort and another seed led DFT to a highest saddle or a product over 0.1 eV lower in 8 of 28 repeated cases (by up to 1.19 eV), and to another sort of outcome in 3. On bare oxides alone, it found a lower one in 4 of 7. "], "members": [{"member": "α-AlF₃(01-12) at its fivefold site", "note": "F* + NbCl₅ → Cl* + NbFCl₄. Nb goes to a terminal F that isn't bonded to that Al atom. Once the gas had left, the ligand moved to another atom. The path rises with no saddle."}, {"member": "α-AlF₃(01-12) at its sixfold site", "note": "F* + NbCl₅ → Cl* + NbFCl₄. Nb goes to a terminal F of the same Al atom. The Nb–F bond is already made at the path's start, and its forming may have a barrier. In r²SCAN+rVV10 this path's own products lie 0.7 eV above the saddle. In r²SCAN+rVV10 another proposed path, which wasn't followed, has a saddle 0.6 eV lower. Its own record lists a doubt.", "r²SCAN+rVV10": -0.55, "HSE06-D3(BJ)": -0.45, "rev-vdW-DF2": -0.28, "RPBE": 0.87, "ωB97M-V": -0.61}, {"member": "α-AlF₃(01-12) with one added AlF₃ unit", "note": "F* + NbCl₅ → Cl* + NbFCl₄. Nb goes to a terminal F of the same Al atom. The Nb–F bond is already made at the path's start, and its forming may have a barrier. In r²SCAN+rVV10 this path's own products lie 0.3 eV above the saddle. No path was converged up to one of its minima, so a higher saddle may lie there. In r²SCAN+rVV10 another proposed path, which wasn't followed, has a saddle 0.4 eV lower. Its own record lists a doubt.", "r²SCAN+rVV10": -0.21, "HSE06-D3(BJ)": -0.17, "rev-vdW-DF2": -0.05, "RPBE": 0.53, "ωB97M-V": -0.26}], "agreement": {"margin": 0.03, "all methods but RPBE": {"on_each_member's_sign": {"agree": 2, "disagree": 0}, "on_each_pair's_order": {"agree": 1, "disagree": 0}}, "all methods": {"on_each_member's_sign": {"agree": 0, "disagree": 2}, "on_each_pair's_order": {"agree": 0, "disagree": 1}}, "HSE06-D3(BJ) against r²SCAN+rVV10": {"on_each_member's_sign": {"agree": 2, "disagree": 0}, "on_each_pair's_order": {"agree": 1, "disagree": 0}, "mean_difference": 0.07, "mean_absolute_difference_as_percent_of_the_mean_size": 18.4, "mean_absolute_difference_in_changes_between_members_as_percent_of_their_mean_size": 17.6}, "rev-vdW-DF2 against r²SCAN+rVV10": {"on_each_member's_sign": {"agree": 2, "disagree": 0}, "on_each_pair's_order": {"agree": 1, "disagree": 0}, "mean_difference": 0.215, "mean_absolute_difference_as_percent_of_the_mean_size": 56.6, "mean_absolute_difference_in_changes_between_members_as_percent_of_their_mean_size": 32.4}, "ωB97M-V against r²SCAN+rVV10": {"on_each_member's_sign": {"agree": 2, "disagree": 0}, "on_each_pair's_order": {"agree": 1, "disagree": 0}, "mean_difference": -0.055, "mean_absolute_difference_as_percent_of_the_mean_size": 14.5, "mean_absolute_difference_in_changes_between_members_as_percent_of_their_mean_size": 2.9}, "RPBE against r²SCAN+rVV10": {"on_each_member's_sign": {"agree": 0, "disagree": 2}, "on_each_pair's_order": {"agree": 0, "disagree": 1}, "mean_difference": 1.08, "mean_absolute_difference_as_percent_of_the_mean_size": 284.2, "mean_absolute_difference_in_changes_between_members_as_percent_of_their_mean_size": 200.0}}}, {"quantity": "the adsorption energy, in eV", "methods_and_checks": ["A model of a step in thermal atomic layer etching. Materials and reagents are varied systematically, so this pair needn't be a known or workable etch. A star marks what is bound to the surface. Each gas is the one written molecule, though some would condense or form dimers, as those of Al and Ga do strongly. Plane-wave PAW DFT on slabs in the DFT code, with no zero-point terms. A learned potential proposed the structures, r²SCAN+rVV10 converged them, and any other method is a single point on those. This sort missed our check against the temperatures at which chlorosilanes begin to exchange Cl for F on fluoride powders, which tests only an order. Over 14 cases, the path's highest point over the free reagent in r²SCAN+rVV10 put 16 of 22 like pairs (73%) in the measured order, where the mark was 75% and chance gives 50%. No other reagent or sort of surface was tested. Si(CH₃)₄, which doesn't react, lay above SiCl₄ on 5 of the 5 fluorides that have both values, where the mark was 5 of 6. No single step's measured barrier was found. RPBE has no dispersion term, so can put a state that dispersion binds, as it does a large adsorbed molecule, far too high. The methods' agreement is therefore also counted without it. A search with twice the effort and another seed led DFT to a highest saddle or a product over 0.1 eV lower in 8 of 28 repeated cases (by up to 1.19 eV), and to another sort of outcome in 3. On bare oxides alone, it found a lower one in 4 of 7. "], "members": [{"member": "α-AlF₃(01-12) at its fivefold site", "note": "F* + NbCl₅ → Cl* + NbFCl₄. The gas is bound as an adduct, by its Nb to the surface's F. Once the gas had left, the ligand moved to another atom. Its own record lists a doubt.", "r²SCAN+rVV10": -1.75, "HSE06-D3(BJ)": -1.68, "rev-vdW-DF2": -1.42, "RPBE": -0.23, "ωB97M-V": -1.75}, {"member": "α-AlF₃(01-12) at its sixfold site", "note": "F* + NbCl₅ → Cl* + NbFCl₄. The gas is bound as an adduct, by its Nb to the surface's F. Its own record lists a doubt.", "r²SCAN+rVV10": -1.8, "HSE06-D3(BJ)": -1.7, "rev-vdW-DF2": -1.46, "RPBE": -0.21, "ωB97M-V": -1.82}, {"member": "α-AlF₃(01-12) with one added AlF₃ unit", "note": "F* + NbCl₅ → Cl* + NbFCl₄. The gas is bound as an adduct, by its Nb to the surface's F. Its own record lists a doubt.", "r²SCAN+rVV10": -1.81, "HSE06-D3(BJ)": -1.74, "rev-vdW-DF2": -1.46, "RPBE": -0.23, "ωB97M-V": -1.81}], "agreement": {"margin": 0.03, "all methods but RPBE": {"on_each_member's_sign": {"agree": 3, "disagree": 0}, "on_each_pair's_order": {"agree": 1, "disagree": 0, "too_close_to_tell": 2}}, "all methods": {"on_each_member's_sign": {"agree": 3, "disagree": 0}, "on_each_pair's_order": {"agree": 0, "disagree": 0, "too_close_to_tell": 3}}, "HSE06-D3(BJ) against r²SCAN+rVV10": {"on_each_member's_sign": {"agree": 3, "disagree": 0}, "on_each_pair's_order": {"agree": 1, "disagree": 0, "too_close_to_tell": 2}, "mean_difference": 0.08, "mean_absolute_difference_as_percent_of_the_mean_size": 4.5, "mean_absolute_difference_in_changes_between_members_as_percent_of_their_mean_size": 50.0}, "rev-vdW-DF2 against r²SCAN+rVV10": {"on_each_member's_sign": {"agree": 3, "disagree": 0}, "on_each_pair's_order": {"agree": 2, "disagree": 0, "too_close_to_tell": 1}, "mean_difference": 0.34, "mean_absolute_difference_as_percent_of_the_mean_size": 19.0, "mean_absolute_difference_in_changes_between_members_as_percent_of_their_mean_size": 33.3}, "ωB97M-V against r²SCAN+rVV10": {"on_each_member's_sign": {"agree": 3, "disagree": 0}, "on_each_pair's_order": {"agree": 2, "disagree": 0, "too_close_to_tell": 1}, "mean_difference": -0.00667, "mean_absolute_difference_as_percent_of_the_mean_size": 0.4, "mean_absolute_difference_in_changes_between_members_as_percent_of_their_mean_size": 33.3}, "RPBE against r²SCAN+rVV10": {"on_each_member's_sign": {"agree": 3, "disagree": 0}, "on_each_pair's_order": {"agree": 0, "disagree": 0, "too_close_to_tell": 3}, "mean_difference": 1.56, "mean_absolute_difference_as_percent_of_the_mean_size": 87.5, "mean_absolute_difference_in_changes_between_members_as_percent_of_their_mean_size": 116.7}}}, {"quantity": "the reaction energy, in eV", "methods_and_checks": ["A model of a step in thermal atomic layer etching. Materials and reagents are varied systematically, so this pair needn't be a known or workable etch. A star marks what is bound to the surface. Each gas is the one written molecule, though some would condense or form dimers, as those of Al and Ga do strongly. Plane-wave PAW DFT on slabs in the DFT code, with no zero-point terms. A learned potential proposed the structures, r²SCAN+rVV10 converged them, and any other method is a single point on those. This sort missed our check against the temperatures at which chlorosilanes begin to exchange Cl for F on fluoride powders, which tests only an order. Over 14 cases, the path's highest point over the free reagent in r²SCAN+rVV10 put 16 of 22 like pairs (73%) in the measured order, where the mark was 75% and chance gives 50%. No other reagent or sort of surface was tested. Si(CH₃)₄, which doesn't react, lay above SiCl₄ on 5 of the 5 fluorides that have both values, where the mark was 5 of 6. No single step's measured barrier was found. RPBE has no dispersion term, so can put a state that dispersion binds, as it does a large adsorbed molecule, far too high. The methods' agreement is therefore also counted without it. A search with twice the effort and another seed led DFT to a highest saddle or a product over 0.1 eV lower in 8 of 28 repeated cases (by up to 1.19 eV), and to another sort of outcome in 3. On bare oxides alone, it found a lower one in 4 of 7. "], "members": [{"member": "α-AlF₃(01-12) at its fivefold site", "note": "F* + NbCl₅ → Cl* + NbFCl₄. Once the gas had left, the ligand moved to another atom. A first search with the ligand held on the reacting atom put it 0.6 eV higher in r²SCAN+rVV10. Its own record lists a doubt.", "r²SCAN+rVV10": 0.11, "HSE06-D3(BJ)": 0.11, "rev-vdW-DF2": 0.13, "RPBE": 0.16, "ωB97M-V": 0.03}, {"member": "α-AlF₃(01-12) at its sixfold site", "note": "F* + NbCl₅ → Cl* + NbFCl₄. Its own record lists a doubt.", "r²SCAN+rVV10": 0.11, "HSE06-D3(BJ)": 0.11, "rev-vdW-DF2": 0.13, "RPBE": 0.16, "ωB97M-V": 0.03}, {"member": "α-AlF₃(01-12) with one added AlF₃ unit", "note": "F* + NbCl₅ → Cl* + NbFCl₄. Its own record lists a doubt.", "r²SCAN+rVV10": 0.07, "HSE06-D3(BJ)": 0.08, "rev-vdW-DF2": 0.1, "RPBE": 0.04, "ωB97M-V": 0.0}], "agreement": {"margin": 0.03, "all methods but RPBE": {"on_each_member's_sign": {"agree": 0, "disagree": 0, "too_close_to_tell": 3}, "on_each_pair's_order": {"agree": 0, "disagree": 0, "too_close_to_tell": 3}}, "all methods": {"on_each_member's_sign": {"agree": 0, "disagree": 0, "too_close_to_tell": 3}, "on_each_pair's_order": {"agree": 0, "disagree": 0, "too_close_to_tell": 3}}, "HSE06-D3(BJ) against r²SCAN+rVV10": {"on_each_member's_sign": {"agree": 3, "disagree": 0}, "on_each_pair's_order": {"agree": 0, "disagree": 0, "too_close_to_tell": 3}, "mean_difference": 0.00333, "mean_absolute_difference_as_percent_of_the_mean_size": 3.4, "mean_absolute_difference_in_changes_between_members_as_percent_of_their_mean_size": null}, "rev-vdW-DF2 against r²SCAN+rVV10": {"on_each_member's_sign": {"agree": 3, "disagree": 0}, "on_each_pair's_order": {"agree": 0, "disagree": 0, "too_close_to_tell": 3}, "mean_difference": 0.0233, "mean_absolute_difference_as_percent_of_the_mean_size": 24.1, "mean_absolute_difference_in_changes_between_members_as_percent_of_their_mean_size": null}, "ωB97M-V against r²SCAN+rVV10": {"on_each_member's_sign": {"agree": 0, "disagree": 0, "too_close_to_tell": 3}, "on_each_pair's_order": {"agree": 0, "disagree": 0, "too_close_to_tell": 3}, "mean_difference": -0.0767, "mean_absolute_difference_as_percent_of_the_mean_size": 79.3, "mean_absolute_difference_in_changes_between_members_as_percent_of_their_mean_size": null}, "RPBE against r²SCAN+rVV10": {"on_each_member's_sign": {"agree": 3, "disagree": 0}, "on_each_pair's_order": {"agree": 2, "disagree": 0, "too_close_to_tell": 1}, "mean_difference": 0.0233, "mean_absolute_difference_as_percent_of_the_mean_size": 44.8, "mean_absolute_difference_in_changes_between_members_as_percent_of_their_mean_size": null}}}]}